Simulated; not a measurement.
{"formula": "Cs3RuOF5", "space_group": "I4mm", "property": "electric field gradients and quadrupole couplings", "method": {"name": "r²SCAN", "program": "dft", "known_error": "In our tests on 74 crystals, none a known magnet or with a U, 83 quadrupole couplings lay typically 10% from the measured ones, but small ones can be far off, and in four salts with nearly degenerate d orbitals Fe's Mössbauer splittings were mostly 1.6 to 3 times too large."}, "notes": ["The gradients are for atoms at rest. Vzz is the tensor's principal value of largest size. A coupling is the size of eQVzz/h, for the isotope's tabulated quadrupole moment Q (Stone, IAEA, INDC(NDS)-0833, 2021). A site's number counts its element's sites in the structure's order.", "The gradients are those of the magnetic state, whose order, uneven filling of the orbitals or slight distortion can give a site a gradient or an asymmetry that the structure's symmetry forbids. Where it makes a site's atoms differ, the largest is given. An NQR line leaves out the hyperfine field of that order, which would split it.", "The remaining notes are on the crystal's structure and ground state.", "r²SCAN can choose the wrong magnetic order, or give one to a crystal that really has none."], "caution": "The crystal's structure or ground state is in some doubt; see the notes after the results.", "values": {"sites": {"Cs1": {"Vzz_1e21_V_per_m2": -1.59, "asymmetry": 0.01, "isotope": "133Cs", "quadrupole_coupling_size_MHz": 0.132, "highest_NQR_line_MHz": 0.028}, "Cs2": {"Vzz_1e21_V_per_m2": -1.25, "asymmetry": 0.63, "isotope": "133Cs", "quadrupole_coupling_size_MHz": 0.103, "highest_NQR_line_MHz": 0.021}, "Ru": {"Vzz_1e21_V_per_m2": 6.41, "asymmetry": 0.0, "isotope": "101Ru", "quadrupole_coupling_size_MHz": 71.3, "highest_NQR_line_MHz": 21.4}, "O": {"Vzz_1e21_V_per_m2": 4.28, "asymmetry": 0.0, "Vzz_axis": "along c (towards a neighbouring Ru)", "isotope": "17O", "quadrupole_coupling_size_MHz": 2.65, "highest_NQR_line_MHz": 0.795}, "F1": {"Vzz_1e21_V_per_m2": 5.94, "asymmetry": 0.0}, "F2": {"Vzz_1e21_V_per_m2": 11.3, "asymmetry": 0.14}}}, "structure": {"cell": {"a": 6.755, "c": 9.461}, "sites": [["Cs", "2a", 0, 0, 0], ["Cs", "4b", 0, 0.5, 0.2482], ["Ru", "2a", 0, 0, 0.4879], ["O", "2a", 0, 0, 0.3006], ["F", "2a", 0, 0, 0.7042], ["F", "8c", 0.2089, 0.2089, 0.4999]], "relaxed_in": "r²SCAN", "starting_structure": "a calculated one from the Open Quantum Materials Database"}, "ground_state": {"method": "r²SCAN", "program": "dft", "energy_above_hull_meV_per_atom": 22, "magnetic_order": "antiferromagnetic"}, "notes_on_the_results": {"notes": ["By Löwdin's projections, O's p orbital along the axis of Vzz holds 1.48 electrons, and the two across it 1.62 each on average. These counts move charge from anions to cations, so they compare only between sites with like neighbours, and to about 0.03 electron. In our tests an imbalance of under 0.2 electron followed the gradient poorly.", "The remaining notes are on the crystal's structure and ground state.", "Without a U, the gap in r²SCAN of a compound with moments on an open d shell can be several times too narrow.", "The ground state leaves out spin–orbit coupling, which is strong on Ru, and can change or remove the moments, and with them the order and any gap."]}, "run_times": {"this_property": ["r²SCAN single point with electric field gradients (20 atoms, 96 k-points, spin-polarised): 55 s on 16 vCPUs (Intel Xeon).", "r²SCAN single point (20 atoms, 96 k-points, spin-polarised): 59 s on 16 vCPUs (Intel Xeon).", "Together these used 30 vCPU-minutes."]}}